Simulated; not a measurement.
{"formula": "Rb2POF5", "space_group": "I4mm", "property": "relaxed structure and formation energy", "method": {"name": "r²SCAN", "program": "dft", "known_error": "On oxides and halides in our tests, it missed measured formation enthalpies by 0.07 eV per atom and volumes by 1% on average. Its competing phases and elements may have used any of our builds. Put on one zero, their energies agreed within 0.13 meV per atom in nine of ten, but about one magnetic run in fifty ended in another state."}, "notes": ["A learned potential took the relaxation's first steps, and DFT finished it. No distortion of lower symmetry was looked for, except any that an order of spins or orbitals brings, so the crystal may be unstable against one.", "The hull is built from a list of measured and predicted phases of these elements, in the same method. Most of those were relaxed by a learned potential and then loosely by DFT, which in a few left the potential's cell as it was.", "A label such as F1 counts that element's sites, in the structure's order.", "The formation energy is relative to bcc Rb, black P (measured enthalpies usually start from red P or else from white P, which lies higher), O₂ molecules and F₂ molecules.", "Our list of phases has no other structure of this formula, so none was compared.", "The gap of a halide in r²SCAN is typically 25 to 35% too narrow, by our tests."], "values": {"formation_energy_eV_per_atom": -2.848, "energy_above_hull_meV_per_atom": 47, "cohesive_energy_eV_per_atom": 4.19, "band_gap_eV": 5.58, "gap_is_direct": true, "least_direct_gap_eV": 5.58, "density_g_per_cm3": 3.48, "volume_Å3_per_atom": 16.59, "magnetic_order": "none", "dimensions_of_bonding": 3, "is_polar": true, "nearest_neighbours_Å": {"P–O": 1.52, "P–F": 1.68, "Rb–O": 2.95}, "neighbours": {"Rb": "2 O at 2.95 Å and 10 F (2 at 2.96, 4 at 3.00 and 4 at 3.10 Å) [distorted RbO₂F₁₀ cuboctahedron]", "P": "1 O at 1.52 Å and 5 F (4 at 1.68 and 1 at 1.73 Å)", "O": "1 P at 1.52 Å and 4 Rb at 2.95 Å", "F1": "1 P at 1.73 Å and 4 Rb at 2.96 Å", "F2": "1 P at 1.68 Å and 4 Rb (2 at 3.00 and 2 at 3.10 Å)"}, "lowest_mixture_of_other_formulas": [{"formula": "RbPF6", "space_group": "R-3", "share_of_atoms": 0.593, "formation_energy_eV_per_atom": -3.03, "structure_is_by_analogy": true}, {"formula": "Rb2PO3F", "space_group": "Pnma", "share_of_atoms": 0.259, "formation_energy_eV_per_atom": -2.6, "structure_is_from": "the Materials Project"}, {"formula": "RbF", "space_group": "Fm-3m", "share_of_atoms": 0.148, "formation_energy_eV_per_atom": -2.87, "structure_is_from": "the Materials Project"}], "energy_above_that_mixture_meV_per_atom": 47}, "structure": {"cell": {"a": 5.787, "c": 8.919}, "sites": [["Rb", "4b", 0, 0.5, 0], ["P", "2a", 0, 0, 0.2352], ["O", "2a", 0, 0, 0.0647], ["F", "2a", 0, 0, 0.4293], ["F", "8c", 0.2036, 0.2036, 0.2571]], "relaxed_in": "r²SCAN", "before_relaxation": {"source": "a calculated one from the Open Quantum Materials Database", "space_group": "I4mm", "cell": {"a": 5.637, "c": 8.291}, "sites": [["Rb", "4b", 0, 0.5, 0], ["P", "2a", 0, 0, 0.2328], ["O", "2a", 0, 0, 0.0491], ["F", "2a", 0, 0, 0.4422], ["F", "8c", 0.2117, 0.2117, 0.2565]]}}, "notes_on_the_results": {"notes": ["No moments survive from a start with parallel spins.", "The band gap is direct, at Γ."]}, "run_times": {"relaxation_and_ground_state": ["The learned potential PET-MAD, first guess at the structure, which DFT may not use (9 atoms): 14 s on 4 vCPUs (Intel Xeon).", "r²SCAN single point, 2 runs (9 atoms): 13 s (75 k-points, spin-polarised) and 18 s (245 k-points) on 4 vCPUs (Intel Xeon).", "r²SCAN relaxation (9 atoms, 75 k-points, 6 steps): 17 s on 4 vCPUs (Intel Xeon).", "r²SCAN single point with band energies, 2 runs (9 atoms, 75 k-points): 11 s (bands at 4 k-points) and 17 s (bands at 59 k-points) on 4 vCPUs (Intel Xeon).", "Together these used 6.0 vCPU-minutes."]}}